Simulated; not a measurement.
{"formula": "Sc3HfFe8", "space_group": "R3m", "property": "magnetic ground state among collinear orders", "method": {"name": "r²SCAN", "program": "dft", "known_error": "On metals of V to Ni other than oxides and halides in our tests, it told rightly whether a magnet has a net moment or is an antiferromagnet in 82 of 96, made strong magnets' net moments 14% too large on average, and gave moments to 13 of 22 that have no magnetic order. Its competing phases and elements may have used any of our builds. Put on one zero, their energies agreed within 0.13 meV per atom in nine of ten, but about one magnetic run in fifty ended in another state."}, "notes": ["The moments are spins alone, and a site's is that within a sphere whose radius is about 0.4 of its atom's shortest bond.", "A label such as Sc1 counts that element's sites, in the structure's order.", "The values with spin–orbit coupling rest on a further run, with no atom moved and the spins started along c. All the others leave it out.", "The polarisation is averaged over about 0.1 eV.", "Moments that are too large can reverse the polarisation's sign, as they do in iron.", "In our tests r²SCAN made most magnetic metals' net moments too large, a few by over half. A weak moment can be several times too large, and even a large one may not be real."], "caution": "Some of these results are doubtful; see the notes after them.", "structure": {"cell": {"a": 4.974, "c": 24.364}, "sites": [["Sc", "3a", 0, 0, 0], ["Sc", "3a", 0, 0, 0.1244], ["Sc", "3a", 0, 0, 0.4985], ["Hf", "3a", 0, 0, 0.6241], ["Fe", "3a", 0, 0, 0.3118], ["Fe", "3a", 0, 0, 0.8117], ["Fe", "9b", 0.1661, 0.8339, 0.8956], ["Fe", "9b", 0.1671, 0.8329, 0.3945]], "relaxed_in": "r²SCAN", "starting_structure": "a calculated one from the Alexandria database"}, "values": {"magnetic_order": "ferrimagnetic", "kind_of_order_is_decided_in_this_method": true, "net_moment_μB_per_formula_unit": 13.68, "magnetisation_T": 0.92, "site_moments_μB": {"Sc1": -0.68, "Sc2": -0.72, "Sc3": -0.71, "Hf": -0.75, "Fe1": 2.44, "Fe2": 2.5, "Fe3": 2.47, "Fe4": 2.47}, "spin_polarisation_at_fermi_level_percent": 18, "with_spin_orbit": {"sizes_of_spin_moments_μB": {"Sc": 0.7, "Hf": 0.74, "Fe": 2.46}, "net_spin_moment_μB_per_formula_unit": 13.66}, "without_it_on_the_same_k_points": {"sizes_of_spin_moments_μB": {"Sc": 0.71, "Hf": 0.74, "Fe": 2.47}, "net_spin_moment_μB_per_formula_unit": 13.64}, "list_of_orders": [{"order": "parallel spins on Fe1, Fe2, Fe3 and Fe4 with Sc1, Sc2, Sc3 and Hf opposed", "energy_meV_per_magnetic_atom": 0}, {"order": "spins opposed in all of the Fe1–Fe4 pairs at 2.48 Å, none of the Fe1–Fe3 pairs at 2.48 Å, none of the Fe2–Fe3 pairs at 2.49 Å and none of the Fe2–Fe4 pairs at 2.50 Å", "energy_meV_per_magnetic_atom": 94}, {"order": "spins opposed in none of the Fe1–Fe4 pairs at 2.48 Å, all of the Fe1–Fe3 pairs at 2.48 Å, none of the Fe2–Fe3 pairs at 2.49 Å and none of the Fe2–Fe4 pairs at 2.50 Å", "energy_meV_per_magnetic_atom": 97}]}, "ground_state": {"method": "r²SCAN", "program": "dft", "energy_above_hull_meV_per_atom": 0}, "notes_on_the_results": {"notes": ["By their coarse meshes of k-points, the list's energies can be several meV off.", "This is the lowest state found from 20 collinear starts. The list's distances and energies, per Fe, are from rougher runs with fewer k-points, on the structure relaxed from parallel spins. With the two compared states relaxed and with the full k-points, the best other state of short period whose large spins aren't parallel (spins opposed in all of the Fe1–Fe4 pairs at 2.48 Å, none of Fe1–Fe3 at 2.48 Å, none of Fe2–Fe3 at 2.49 Å and all of Fe2–Fe4 at 2.50 Å) lies 155 meV per Fe higher. An order that turns over less often, as with two layers up and two down, or unevenly, as with one spin in four, lies closer to parallel spins, at +87 meV per Fe with the full k-points, but isn't counted as the best other state. At least one more order whose period is longer than the shortest in its direction lies closer too, and isn't counted either. The list leaves out further states, from +97 up."]}}